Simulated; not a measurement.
{"formula": "Cs2Cu3PdF12", "space_group": "R-3m", "property": "magnetic ground state among collinear orders", "method": {"name": "r²SCAN", "program": "dft", "known_error": "On insulators without a U in our tests, it told rightly whether a magnet has a net moment or is an antiferromagnet in 124 of 135, missed measured ordered moments by 0.4 μB on average, and gave an order to 9 of 22 that really have none. Its competing phases and elements may have used any of our builds. Put on one zero, their energies agreed within 0.13 meV per atom in nine of ten, but about one magnetic run in fifty ended in another state."}, "notes": ["The moments are spins alone, and a site's is that within a sphere whose radius is about 0.4 of its atom's shortest bond.", "A label such as F1 counts that element's sites, in the structure's order."], "caution": "Some of these results are doubtful; see the notes after them.", "values": {"magnetic_order": "ferrimagnetic", "kind_of_order_is_decided_in_this_method": false, "net_moment_μB_per_formula_unit": 1.0, "magnetisation_T": 0.041, "site_moments_μB": {"Cu": [0.78, -0.75], "F1": [0.1, 0.0]}, "list_of_orders": [{"order": "spins opposed in 2/3 of the Cu–Cu pairs at 3.54 Å, 2/3 at 6.13 Å and 1/3 at 6.85 Å", "energy_meV_per_magnetic_atom": -30}, {"order": "the ground state's order (spins opposed in 2/3 of the Cu–Cu pairs at 3.54 Å, 2/3 at 6.13 Å and 2/3 at 6.85 Å)", "energy_meV_per_magnetic_atom": -30}, {"order": "spins opposed in 2/3 of the Cu–Cu pairs at 3.54 Å, 1/3 at 6.13 Å and 1/3 at 6.85 Å", "energy_meV_per_magnetic_atom": -29}, {"order": "spins opposed in 2/3 of the Cu–Cu pairs at 3.54 Å, 1/3 at 6.13 Å and 2/3 at 6.85 Å", "energy_meV_per_magnetic_atom": -29}, {"order": "parallel spins", "energy_meV_per_magnetic_atom": 0}]}, "structure": {"cell": {"a": 7.083, "c": 19.633}, "sites": [["Cs", "6c", 0, 0, 0.3866], ["Cu", "9d", 0.5, 0, 0.5], ["Pd", "3a", 0, 0, 0], ["F", "18h", 0.1299, 0.8701, 0.1856], ["F", "18h", 0.1305, 0.8695, 0.9444]], "relaxed_in": "r²SCAN", "starting_structure": "a calculated one from the Alexandria database"}, "ground_state": {"method": "r²SCAN", "program": "dft", "energy_above_hull_meV_per_atom": 0}, "notes_on_the_results": {"notes": ["By their coarse meshes of k-points, the list's energies can be several meV off.", "The magnetic order is undecided, since the lowest states are too close to rank with confidence. One of them has opposed spins and no net moment, and the values are for another. Spins are opposed in 2/3 of the Cu–Cu pairs at 3.54 Å.", "No state is clearly lower than this one, of those found from eight collinear starts. The list's distances and energies, per Cu, are from rougher runs with fewer k-points, on the structure relaxed from parallel spins. With the two compared states relaxed and with the full k-points, this state lies 32 meV per Cu below parallel spins. The order that is lowest in the list has no final run to set against this one, so the pattern of the opposed spins is in doubt. The gap depends on the order: in r²SCAN and on the same k-points, another state, with opposed spins and no net moment, has a gap that is 0.17 eV wider. The list leaves out further states, from −15.3 up.", "In its magnetic order, a distortion shifts atoms by up to 0.02 Å, which is averaged out in the structure that is given.", "Without a U, the gap in r²SCAN of a compound with moments on an open d shell can be several times too narrow."]}}